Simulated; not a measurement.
{"formula": "Ti2Rh3Al", "space_group": "P-3m1", "property": "relaxed structure and formation energy", "method": {"name": "r²SCAN", "program": "dft", "known_error": "On alloys and other crystals with few anions or none in our tests, it missed measured formation enthalpies by 0.05 eV per atom and volumes by 1.5% on average. Its competing phases and elements may have used any of our builds. Put on one zero, their energies agreed within 0.13 meV per atom in nine of ten, but about one magnetic run in fifty ended in another state."}, "notes": ["A learned potential took the relaxation's first steps, and DFT finished it. No distortion of lower symmetry was looked for, except any that an order of spins or orbitals brings, so the crystal may be unstable against one.", "The hull is built from a list of measured and predicted phases of these elements, in the same method. Most of those were relaxed by a learned potential and then loosely by DFT, which in a few left the potential's cell as it was.", "In our tests the cohesive energies of 22 transition metals missed by 0.4 eV per atom on average, and a compound carries its elements' errors in proportion.", "The states at the Fermi level are averaged over about 0.1 eV.", "A label such as Ti1 counts that element's sites, in the structure's order.", "The formation energy is relative to ω-Ti (lower in r²SCAN than its usual form), fcc Rh and fcc Al.", "Our list of phases has no other structure of this formula, so none was compared."], "values": {"formation_energy_eV_per_atom": -0.957, "energy_above_hull_meV_per_atom": 33, "cohesive_energy_eV_per_atom": 5.84, "band_gap_eV": 0.0, "states_at_fermi_level_per_eV_per_atom": 0.79, "unenhanced_sommerfeld_coefficient_mJ_per_K2_per_mol_of_atoms": 1.86, "density_g_per_cm3": 8.37, "volume_Å3_per_atom": 14.27, "magnetic_order": "none", "dimensions_of_bonding": 3, "is_polar": false, "nearest_neighbours_Å": {"Rh–Al": 2.55, "Ti–Rh": 2.59}, "neighbours": {"Ti1": "8 Rh (6 at 2.70 and 2 at 2.75 Å) and 6 Ti at 3.07 Å", "Ti2": "8 Rh (2 at 2.61 and 6 at 2.63 Å) and 6 Al at 3.03 Å", "Ti3": "8 Rh at 2.59 to 2.88 Å, 3 Ti at 3.07 Å and 3 Al at 3.07 Å", "Rh1": "5 Ti (1 at 2.61, 3 at 2.65 and 1 at 2.75 Å), 3 Al at 2.63 Å and 6 Rh (3 at 2.99 and 3 at 3.03 Å)", "Rh2": "4 Al (1 at 2.61 and 3 at 2.63 Å), 4 Ti (3 at 2.63 and 1 at 2.68 Å) and 6 Rh at 3.03 Å", "Rh3": "1 Al at 2.55 Å, 7 Ti (3 at 2.59, 3 at 2.70 and 1 at 2.88 Å) and 3 Rh at 2.99 Å", "Al": "8 Rh (1 at 2.55, 1 at 2.61 and 6 at 2.63 Å) and 6 Ti (3 at 3.03 and 3 at 3.07 Å)"}, "lowest_mixture_of_other_formulas": [{"formula": "Rh2TiAl", "space_group": "I4/mmm", "share_of_atoms": 0.667, "formation_energy_eV_per_atom": -1.077, "structure_is_from": "OQMD"}, {"formula": "TiRh", "space_group": "Cmcm", "share_of_atoms": 0.333, "formation_energy_eV_per_atom": -0.814, "structure_is_by_analogy": true}], "energy_above_that_mixture_meV_per_atom": 33}, "structure": {"cell": {"a": 4.294, "c": 10.723}, "sites": [["Ti", "1a", 0, 0, 0], ["Ti", "1b", 0, 0, 0.5], ["Ti", "2d", "1/3", "2/3", 0.1685], ["Rh", "2c", 0, 0, 0.2563], ["Rh", "2d", "1/3", "2/3", 0.4188], ["Rh", "2d", "1/3", "2/3", 0.9003], ["Al", "2d", "1/3", "2/3", 0.6624]], "relaxed_in": "r²SCAN", "before_relaxation": {"source": "a calculated one from the Alexandria database", "space_group": "P-3m1", "cell": {"a": 4.327, "c": 10.758}, "sites": [["Ti", "1a", 0, 0, 0], ["Ti", "1b", 0, 0, 0.5], ["Ti", "2d", "1/3", "2/3", 0.1671], ["Rh", "2c", 0, 0, 0.2558], ["Rh", "2d", "1/3", "2/3", 0.4186], ["Rh", "2d", "1/3", "2/3", 0.9029], ["Al", "2d", "1/3", "2/3", 0.663]]}}, "notes_on_the_results": {"notes": ["No lower state came from starting with parallel or opposed spins. The first, coarse run had moments, which died in the relaxation."]}, "run_times": {"relaxation_and_ground_state": ["The learned potential PET-MAD, first guess at the structure, which DFT may not use (12 atoms): 12 s on 4 vCPUs (AMD EPYC).", "r²SCAN single point, 16 runs (12 atoms): from 9 s (256 k-points, light settings) to 27 s (243 k-points, spin-polarised, light settings) on 4 vCPUs (AMD EPYC), summing to 5.1 min.", "r²SCAN single point, 3 runs (24 atoms, 128 k-points, spin-polarised, light settings): 16 to 25 s each on 16 vCPUs (AMD EPYC), summing to 65 s.", "r²SCAN relaxation, 2 runs (12 atoms, 243 k-points, spin-polarised, 8 steps): 19 to 21 s each on 16 vCPUs (AMD EPYC).", "r²SCAN single point with band energies (12 atoms, 243 k-points, bands at 139 k-points): 10 s on 16 vCPUs (AMD EPYC).", "Together these used 52 vCPU-minutes."]}}